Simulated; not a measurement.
{"material": "amorphous Hf₀.₇Ti₀.₃O₁.₄₅N₀.₃₆ on monolayer WSe₂", "family": "amorphous insulators on monolayer channels", "design": {"channel": "WSe2", "host": "Hf", "guest": "Ti", "share": 0.3, "nitrogen": 0.2}, "what": "band alignment of amorphous Hf₀.₇Ti₀.₃O₁.₄₅N₀.₃₆ and monolayer WSe₂, as the mean of 16 stacks", "method": "A stack is periodic, with one perfect trigonal prismatic sheet of 12 formula units between the two faces of a film of the insulator. The film was melted and quenched alone by the learned potential PET-MAD, with every mass set to 25 u, and four hydrogens on each face, which extra anions balance (two H₂O in an oxide). Restraints kept it within 21 Å, the anions apart, and each hydrogen on an anion near its face. That potential, with D3's dispersion, laid the sheet on the film and set the stack's height. Then r²SCAN+rVV10 relaxed its atoms for up to about eight steps at Γ, and r²SCAN at one other k-point lined up the sheet and the film's middle by the potentials at their atoms. The insulator's edges are medians over 6 cells of the glass alone, which PET-MAD quenched and r²SCAN relaxed. They are from PBE0 with 1/ε∞ of exact exchange, in one snapshot of PET-MAD's zero-point and 300 K vibrations. The sheet is cut from the 2H crystal, as r²SCAN+rVV10 relaxes that. Its edges are the free sheet's in HSE06, each moved as spin–orbit coupling moves r²SCAN's. The code is our DFT code, but for the crystal, the spin–orbit shifts and the glass's ε∞, which are VASP's. The optical permittivity is from r²SCAN in VASP.", "check_against_measurements": {"summary": "This method failed its check, against 20 barriers for holes by photoemission on MoS₂ and WS₂ of one or more layers. A change of insulator was 1.31 eV off (root mean square), where 0.5 was allowed and predicting no change gives 1.28. The values were 1.0 eV off, and the worst, one each of TiO₂ and ZnO, 2.5 eV. Three changes of channel on silica were 0.95 eV off, against 0.57. Six conduction edges by internal photoemission were from 0.4 eV too low to 1.4 eV too high. These figures are from before hydrogen was tethered to the anions in the melt. The channel's gap, which the barrier for electrons subtracts, is unchecked, as are the density, the permittivity and the bonds.", "properties": {}}, "caveats": ["The barriers rest on the dipoles of the film's faces, which the potential and the assumed amount of hydrogen set, and the standard errors leave that out. The potential feels no long-range field, and nothing keeps a film unpolarised. So a stack's barriers are for the film's middle, between faces whose own can differ by 2 eV. An insulator that is grown on a sheet may meet it quite differently, and its screening of the sheet's gap isn't included.", "A stack has a gap if r²SCAN gives it over 0.3 eV at its one k-point. The others are averaged in, and the mean is unsound if they are the majority.", "By our own rule, a cell is partly crystallised if its cations' strongest Bragg peak is over half a perfect crystal's. Glassy ones have 0.15 to 0.4 of it, and some lie between.", "The hybrid's gaps of these glasses can miss those of real films by about 2 eV either way. Silica's is 9.9 eV against a measured 8.9 (Afanas'ev and Stesmans, 2000).", "The quick quench leaves defects in some films, such as molecules of water, or silicon with under four anions."], "percent_of_stacks_with_a_gap": 100.0, "channel_gap_ev": 1.763, "values": {"electron_barrier_ev": 0.679, "hole_barrier_ev": 1.654, "insulator_gap_ev": 4.096, "density_g_cm3": 7.694, "optical_permittivity": 5.007}, "standard_errors_of_sampling": {"electron_barrier_ev": 0.161, "hole_barrier_ev": 0.07, "insulator_gap_ev": 0.164, "density_g_cm3": 0.087, "optical_permittivity": 0.049}, "standard_deviation_between_stacks_ev": 0.198, "with_the_glass_edges_from": {"r2scan": {"electron_barrier_ev": 0.108, "hole_barrier_ev": 1.118}, "hse06": {"electron_barrier_ev": 0.537, "hole_barrier_ev": 1.61}, "dielectric_dependent_pbe0_at_rest": {"electron_barrier_ev": 0.723, "hole_barrier_ev": 1.734}}, "partly_crystallised_but_counted_with_the_rest": {"stacks": "0 of 16", "cells_of_the_glass": "0 of 6"}, "estimate_for_four_sheets": {"how": "No such stack was calculated. Four free sheets' edges are placed by the potentials at their outermost sheet's atoms, in the monolayer's line-up. They are from a 6×6 k-mesh, which can widen the gap by about 0.1 eV.", "electron_barrier_ev": 0.795, "hole_barrier_ev": 1.711, "channel_gap_ev": 1.59}, "definitions": "The barrier for holes is the channel's valence edge less the insulator's, and that for electrons is the insulator's conduction edge less the channel's. By our own rule, the glass's valence edge passes over one filled level for every 20 anions, which in oxides usually puts it 0.2 to 0.7 eV under the highest, and with nitrogen can put it further. Its conduction edge passes over up to as many empty levels that are spread over fewer than ten atoms.", "run_times": ["r²SCAN and HSE06 on the channel in our DFT code, 2 runs (3 to 12 atoms): 24 to 45 s each on 16 vCPUs (AMD EPYC, Intel Xeon).", "melt, quench and vibrations of the glass with PET-MAD, 6 runs (104 atoms): 2,166 to 2,610 s each on 4 vCPUs (AMD EPYC).", "r²SCAN relaxation of the glass in our DFT code, 6 runs (104 atoms): 320 to 1,186 s each on 16 vCPUs (AMD EPYC, Intel Xeon).", "levels of the glass in our DFT code, once with HSE06 and twice with dielectric-dependent PBE0, 6 runs (104 atoms): 427 to 773 s each on 16 vCPUs (AMD EPYC, Intel Xeon).", "melt and quench of the film with PET-MAD, 16 runs (133 atoms): 2,144 to 3,457 s each on 4 vCPUs (AMD EPYC).", "relaxation of the sheet on the film with PET-MAD and D3, 16 runs (169 atoms): 366 to 717 s each on 4 vCPUs (AMD EPYC).", "r²SCAN+rVV10 relaxation of the stack in our DFT code, 16 runs (169 atoms): 132 to 255 s each on 16 vCPUs (AMD EPYC, Intel Xeon)."]}